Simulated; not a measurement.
{"material": "amorphous SiO₂/largely crystalline HfO₂ with an oxide layer of 75% In and 25% Ho", "family": "dipole layers between amorphous silica and largely crystalline hafnia", "design": {"dopant": "Ho", "codopant": "In", "share": 75}, "added_cations_1e14_per_cm2": {"Ho": 1.81, "In": 5.44}, "method": "Learned potentials made this structure. NEP89 quenched the two films, and PET-MAD relaxed them, and then, with every mass set to 25 u, melted the middle of the stack at 5000 K, held it at 3200 K for 4.5 ps, cooled it to 1400 K in 9 ps and then to 100 K, and relaxed it. r²SCAN in our DFT code at 500 eV (PAW, Γ point, dipole correction) then relaxed it for up to 12 steps, towards 0.12 eV/Å. Atoms tagged 0 stayed where the potentials put them, and those tagged 2 moved as one body. The undoped stacks' and crystalline oxides' values were calculated beforehand in our DFT code, with the same PAW files. A threshold shift is the vacuum step of a blank, which is the same stack with a layer of HfO₂, less this stack's. The learned potential is poor for open 4f shells, so it melted Y in place of Ho, and only the DFT relaxation tells the two apart. There Ho is trivalent, with its 4f electrons held in the core, so their levels are left out of the gap.", "check_against_measurements": "This method missed its check: for six elements, differences between mean shifts were 0.32 V off, where 0.25 was allowed and predicting no change gives 0.44. That supports a large change's direction, and not its size. The other quantities are unchecked. No measured shift was compared for Ho. No measured shift was compared for In.", "limits": "There is no silicon channel, gate metal or fixed charge, and the layer was put at the interface by hand. The potentials have no explicit long-range electrostatics. PET-MAD's energies favour large dipoles more than r²SCAN's do, so it probably exaggerates differences between layers. The slab's free faces can set its gap. The melt's height is fixed by an assumed volume for each oxide, which the added thickness mostly repeats.", "note": "This is one small glass. Its step scatters from glass to glass by 0.6 to 1.2 V, depending on the layer, so only the mean of many is a prediction. A state's shares are as our DFT code divides it among the atoms, and another division would give other shares.", "caution": "Some of these results are doubtful; see the notes after them.", "zero_of_the_shifts": "The blank only adds HfO₂ to HfO₂, which should shift nothing, yet its vacuum step lies 0.26 ± 0.05 V from that of the stack with no layer, for an unknown cause. So the zero of these shifts is unsure by about that much, and those from the blank were mostly more negative than the measured ones. This layer's mean shift is negative from the blank and positive from the stack with no layer, so the calculation doesn't show which way it moves a threshold.", "threshold_shift_of_all_cells_V": {"mean": -0.193, "standard_error": 0.067, "cells": 126, "mean_from_the_stack_with_no_layer": 0.059}, "r2SCAN": {"vacuum_step_hafnia_less_silica_eV": -1.084, "slab_gap_eV": 3.518, "highest_filled_state_shares": {"O": 0.95, "Si": 0.0, "Hf": 0.02, "Ho": 0.0, "In": 0.02}, "lowest_empty_state_shares": {"O": 0.55, "Si": 0.02, "Hf": 0.08, "Ho": 0.01, "In": 0.33}, "threshold_shift_V": -0.524, "largest_force_left_eV_per_angstrom": 0.056, "dopants": {"Ho": {"effective_coordination_number": 5.17, "oxygen_bond_angstrom": 2.248, "share_of_its_oxygens_on_Si": 0.44, "share_of_its_oxygens_on_Hf": 0.56}, "In": {"effective_coordination_number": 5.03, "oxygen_bond_angstrom": 2.114, "share_of_its_oxygens_on_Si": 0.36, "share_of_its_oxygens_on_Hf": 0.72}}, "Si_O_Si_bridges": 41, "oxygens_on_one_Si": 14, "O_O_bonds": 0}, "structure_from_the_learned_potentials": {"cell_angstrom": [10.5, 10.5, 29.0], "elements": "O O O Si O Si O Si O O O Si Si O Si O Si O O Si O O O Si Si O O O Si Si O Si O Si O Si O Si O Si O O Si O Si O O O O Si O O O O O O O O O O Si O Si O Si O O O O O Si O Hf Hf O Hf O O O O O O Hf O Hf Hf O Hf O Hf O O O O O Hf Hf Hf O O Hf O Hf O O O O Hf Hf O O O Hf O O O Hf O O Hf O O O Hf O O O O O O Hf O Hf O O O Hf O O Hf O O Hf O Ho O O Ho O O O O O In In In O In In O O In O O", "tags": "11101001101000111110100100000011100101010110010010110101001111001000111022211212212212111122111211121212112121212212112221222121211121221212122111111111111111111111", "positions_angstrom": [[2.328, 5.569, 9.885], [2.711, 1.209, 11.769], [4.533, 0.49, 9.989], [3.048, 6.274, 8.622], [6.005, 6.018, 10.131], [3.704, 4.766, 6.157], [3.866, 1.414, 7.668], [3.35, 10.472, 10.956], [2.102, 4.322, 16.401], [5.513, 8.206, 5.542], [5.709, 7.686, 15.953], [8.765, 9.824, 6.475], [5.03, 0.634, 8.484], [2.208, 0.648, 5.719], [7.881, 10.209, 13.091], [4.017, 9.392, 11.95], [5.666, 7.317, 9.212], [8.188, 9.008, 14.183], [8.361, 1.526, 10.021], [8.962, 6.721, 6.666], [10.142, 7.485, 12.65], [8.94, 5.704, 7.946], [10.147, 10.12, 5.631], [9.971, 7.229, 11.041], [7.987, 1.631, 8.462], [7.657, 6.452, 5.696], [0.04, 3.918, 9.103], [5.44, 9.821, 7.593], [5.764, 9.775, 5.986], [8.961, 4.293, 8.743], [2.335, 9.632, 10.039], [5.534, 8.835, 11.832], [0.127, 0.385, 9.961], [3.611, 1.467, 6.067], [2.461, 5.691, 5.554], [4.733, 3.376, 14.126], [8.666, 0.412, 7.665], [9.534, 0.997, 10.978], [1.766, 6.825, 7.801], [0.883, 9.602, 9.36], [6.324, 6.992, 7.74], [8.395, 7.027, 10.691], [2.441, 2.699, 12.358], [6.371, 1.542, 8.535], [6.106, 6.777, 6.134], [6.455, 10.055, 12.401], [8.414, 3.063, 7.813], [5.112, 5.533, 5.731], [0.152, 8.242, 9.962], [1.471, 6.856, 6.192], [5.959, 8.547, 10.257], [0.506, 8.193, 15.915], [4.819, 0.511, 5.391], [9.041, 10.213, 11.936], [8.879, 8.308, 7.071], [3.862, 3.41, 12.76], [3.632, 4.993, 7.778], [3.628, 3.132, 5.745], [8.164, 1.007, 13.993], [9.972, 2.197, 11.922], [1.75, 5.862, 15.943], [3.947, 2.532, 15.306], [1.202, 9.896, 6.137], [1.726, 8.403, 5.658], [7.41, 5.706, 10.902], [1.096, 9.805, 7.742], [4.09, 7.516, 8.821], [7.354, 10.024, 5.658], [7.322, 5.385, 12.475], [1.676, 3.569, 11.251], [1.027, 4.642, 10.246], [10.402, 6.494, 5.924], [4.103, 9.398, 23.175], [9.359, 9.394, 23.188], [5.249, 0.646, 23.609], [5.429, 7.439, 18.293], [7.447, 4.114, 19.93], [0.323, 2.394, 21.791], [1.331, 9.469, 17.939], [5.575, 5.897, 21.79], [5.245, 4.148, 23.605], [2.098, 4.177, 19.818], [4.099, 5.895, 23.175], [8.105, 2.394, 21.604], [8.065, 9.33, 19.427], [1.44, 0.646, 22.073], [6.215, 2.878, 13.944], [2.172, 1.414, 15.473], [8.86, 8.913, 17.455], [8.345, 2.338, 19.478], [0.326, 9.395, 21.792], [8.1, 5.897, 21.604], [1.631, 0.658, 19.936], [3.075, 10.203, 15.346], [2.32, 1.68, 17.523], [1.435, 7.644, 22.069], [8.109, 5.977, 19.394], [2.524, 8.581, 16.206], [10.14, 2.792, 18.707], [2.809, 0.65, 23.548], [2.903, 9.342, 19.443], [0.002, 7.64, 23.603], [2.725, 6.054, 19.435], [5.245, 7.646, 23.606], [4.882, 4.853, 14.919], [0.755, 0.181, 14.189], [8.063, 0.646, 23.566], [6.082, 6.47, 14.405], [4.1, 2.395, 23.177], [4.209, 0.372, 19.325], [2.848, 5.892, 21.586], [4.195, 5.723, 18.1], [1.436, 4.144, 22.07], [2.854, 9.406, 21.588], [4.791, 2.738, 18.264], [5.58, 9.398, 21.796], [0.495, 0.932, 18.202], [9.671, 5.765, 18.069], [2.806, 4.147, 23.544], [9.357, 2.391, 23.187], [0.32, 5.892, 21.787], [9.024, 3.455, 14.976], [8.06, 7.646, 23.561], [6.691, 4.146, 22.086], [0.002, 4.142, 23.605], [6.392, 9.351, 18.191], [2.853, 2.393, 21.587], [6.921, 0.774, 19.878], [2.806, 7.648, 23.538], [9.325, 7.761, 19.679], [10.472, 7.706, 18.008], [7.906, 6.287, 14.95], [9.354, 5.892, 23.186], [6.81, 7.604, 19.977], [8.059, 4.145, 23.56], [8.109, 9.403, 21.605], [5.781, 0.92, 18.146], [0.006, 0.643, 23.608], [4.076, 7.601, 19.868], [6.695, 0.647, 22.09], [1.692, 6.576, 17.491], [5.579, 2.396, 21.797], [6.69, 7.647, 22.087], [6.867, 6.115, 17.924], [9.219, 5.36, 13.673], [0.327, 5.567, 15.24], [1.474, 7.643, 19.842], [10.254, 3.946, 16.798], [5.67, 7.585, 12.822], [3.796, 8.677, 17.69], [8.089, 4.464, 10.087], [1.638, 2.632, 13.787], [2.805, 6.825, 15.2], [3.095, 2.286, 19.467], [7.233, 9.098, 16.122], [7.309, 2.177, 15.491], [0.186, 1.693, 16.255], [10.083, 1.878, 13.93], [10.336, 8.893, 14.124], [7.476, 2.263, 17.658], [0.052, 5.677, 11.056], [4.139, 4.079, 16.864], [6.263, 0.475, 16.189], [9.368, 0.406, 19.314]]}, "structure_after_r2SCAN": {"cell_angstrom": [10.5, 10.5, 29.0], "elements": "O O O Si O Si O Si O O O Si Si O Si O Si O O Si O O O Si Si O O O Si Si O Si O Si O Si O Si O Si O O Si O Si O O O O Si O O O O O O O O O O Si O Si O Si O O O O O Si O Hf Hf O Hf O O O O O O Hf O Hf Hf O Hf O Hf O O O O O Hf Hf Hf O O Hf O Hf O O O O Hf Hf O O O Hf O O O Hf O O Hf O O O Hf O O O O O O Hf O Hf O O O Hf O O Hf O O Hf O Ho O O Ho O O O O O In In In O In In O O In O O", "tags": "11101001101000111110100100000011100101010110010010110101001111001000111022211212212212111122111211121212112121212212112221222121211121221212122111111111111111111111", "positions_angstrom": [[2.324, 5.597, 9.888], [2.778, 1.178, 11.718], [4.547, 0.446, 9.974], [3.048, 6.274, 8.622], [6.008, 6.041, 10.143], [3.704, 4.766, 6.157], [3.866, 1.414, 7.668], [3.388, 10.407, 10.947], [2.379, 4.221, 16.155], [5.513, 8.206, 5.542], [5.939, 7.596, 15.749], [8.765, 9.824, 6.475], [5.03, 0.634, 8.484], [2.208, 0.648, 5.719], [8.016, 10.192, 12.954], [4.106, 9.358, 11.934], [5.671, 7.329, 9.201], [8.326, 8.92, 13.946], [8.395, 1.548, 10.004], [8.962, 6.721, 6.666], [10.256, 7.455, 12.547], [8.94, 5.704, 7.946], [10.147, 10.12, 5.631], [10.002, 7.214, 10.966], [7.987, 1.631, 8.462], [7.657, 6.452, 5.696], [0.04, 3.918, 9.103], [5.44, 9.821, 7.593], [5.764, 9.775, 5.986], [8.961, 4.293, 8.743], [2.343, 9.559, 10.074], [5.645, 8.87, 11.771], [0.22, 0.446, 9.887], [3.611, 1.467, 6.067], [2.461, 5.691, 5.554], [4.992, 3.272, 13.834], [8.666, 0.412, 7.665], [9.619, 1.042, 10.899], [1.766, 6.825, 7.801], [0.912, 9.602, 9.347], [6.324, 6.992, 7.74], [8.42, 7.017, 10.65], [2.587, 2.704, 12.225], [6.371, 1.542, 8.535], [6.106, 6.777, 6.134], [6.564, 10.111, 12.302], [8.414, 3.063, 7.813], [5.112, 5.533, 5.731], [0.14, 8.244, 9.886], [1.471, 6.856, 6.192], [6.019, 8.583, 10.184], [0.789, 8.071, 15.613], [4.819, 0.511, 5.391], [9.156, 10.217, 11.792], [8.879, 8.308, 7.071], [4.039, 3.394, 12.526], [3.632, 4.993, 7.778], [3.628, 3.132, 5.745], [8.411, 0.896, 13.943], [10.037, 2.248, 11.842], [2.036, 5.745, 15.648], [4.201, 2.433, 15.013], [1.202, 9.896, 6.137], [1.726, 8.403, 5.658], [7.427, 5.712, 10.871], [1.096, 9.805, 7.742], [4.09, 7.516, 8.821], [7.354, 10.024, 5.658], [7.396, 5.367, 12.444], [1.76, 3.532, 11.138], [1.05, 4.626, 10.211], [10.402, 6.494, 5.924], [4.365, 9.302, 22.86], [9.622, 9.297, 22.872], [5.512, 0.549, 23.294], [5.69, 7.331, 17.992], [7.716, 4.019, 19.62], [0.586, 2.297, 21.475], [1.593, 9.366, 17.616], [5.837, 5.801, 21.475], [5.508, 4.052, 23.289], [2.328, 4.091, 19.506], [4.361, 5.798, 22.859], [8.368, 2.297, 21.289], [8.323, 9.234, 19.125], [1.703, 0.549, 21.757], [6.433, 2.687, 13.582], [2.44, 1.312, 15.209], [9.132, 8.868, 17.137], [8.6, 2.24, 19.182], [0.589, 9.298, 21.476], [8.363, 5.8, 21.288], [1.871, 0.561, 19.619], [3.324, 10.1, 15.048], [2.563, 1.566, 17.23], [1.698, 7.548, 21.753], [8.373, 5.874, 19.074], [2.811, 8.461, 15.89], [10.391, 2.68, 18.411], [3.072, 0.554, 23.232], [3.152, 9.243, 19.128], [0.265, 7.543, 23.287], [2.975, 5.967, 19.123], [5.508, 7.549, 23.29], [5.242, 4.711, 14.674], [0.991, 0.134, 13.904], [8.326, 0.549, 23.25], [6.377, 6.39, 14.189], [4.362, 2.298, 22.862], [4.442, 0.283, 19.042], [3.111, 5.795, 21.27], [4.445, 5.634, 17.802], [1.699, 4.047, 21.754], [3.117, 9.31, 21.272], [5.035, 2.652, 17.995], [5.843, 9.302, 21.48], [0.715, 0.8, 17.905], [9.944, 5.656, 17.765], [3.068, 4.05, 23.228], [9.62, 2.294, 22.871], [0.583, 5.796, 21.471], [9.213, 3.441, 14.815], [8.323, 7.549, 23.245], [6.953, 4.049, 21.771], [0.265, 4.046, 23.289], [6.646, 9.266, 17.915], [3.115, 2.296, 21.271], [7.173, 0.68, 19.588], [3.069, 7.551, 23.222], [9.58, 7.67, 19.35], [10.727, 7.611, 17.688], [8.201, 6.292, 14.775], [9.617, 5.795, 22.87], [7.073, 7.499, 19.66], [8.322, 4.048, 23.245], [8.372, 9.306, 21.289], [6.006, 0.831, 17.877], [0.269, 0.546, 23.292], [4.324, 7.51, 19.565], [6.957, 0.55, 21.774], [1.958, 6.488, 17.18], [5.842, 2.299, 21.481], [6.952, 7.55, 21.772], [7.115, 5.979, 17.624], [9.454, 5.304, 13.509], [0.612, 5.443, 14.953], [1.721, 7.55, 19.525], [10.561, 3.86, 16.554], [5.859, 7.609, 12.72], [4.052, 8.588, 17.394], [8.076, 4.454, 10.072], [1.819, 2.661, 13.661], [3.106, 6.686, 14.903], [3.318, 2.202, 19.155], [7.427, 9.062, 15.865], [7.464, 2.174, 15.263], [0.427, 1.601, 15.988], [10.29, 1.835, 13.819], [10.481, 8.898, 13.959], [7.695, 2.167, 17.388], [0.049, 5.636, 11.022], [4.424, 3.989, 16.583], [6.415, 0.42, 15.924], [9.617, 0.308, 19.038]]}, "notes_on_the_results": {"known_limit": "Where our DFT code holds a lanthanide's 4f shell in the core, it uses pslibrary's PAW files with an added f projector. That projector was set by agreement with VASP, so a repeat in VASP isn't wholly independent. "}, "run_times": ["melt and quench of 2 cells with the learned potential PET-MAD, 64 runs (164 atoms): 1,989 to 6,169 s each on 4 vCPUs (AMD EPYC, Intel Xeon).", "r²SCAN relaxation in our DFT code, 128 runs (164 atoms): 141 to 1,187 s each on 16 vCPUs (AMD EPYC, Intel Xeon).", "HSE06 single point in our DFT code, 4 runs (164 atoms): 423 to 1,317 s each on 16 vCPUs (AMD EPYC, Intel Xeon)."]}